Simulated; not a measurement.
{"formula": "Y3GaO", "space_group": "Pm-3m", "property": "optical response and colour of a metal", "method": {"name": "r²SCAN", "program": "dft", "known_error": "In our tests on 21 metals, its reflectance near 633 nm missed the measured one by 4 percentage points in the median, but by 19 to 28 in copper, TiN and AuAl₂, and in an earlier test by 38 in VN."}, "notes": ["The spectrum is that of independent particles, without local fields or spin–orbit coupling. The free electrons' damping isn't calculated, but taken as 0.1 eV. The transitions between bands are smeared by 0.1 eV, and their lifetimes, which would smooth peaks and dips, are left out.", "A reflectance is a flat surface's at normal incidence, and the colour is that of its mirror reflection in daylight. They and ε are means over polarisations. The film is free-standing and has that mean ε, and the sunlight is AM1.5G. The sphere is far smaller than the wavelength, and a value for a range is a mean over photon energy.", "The lowest plasmon is taken as the first energy at which ε₁ rises through zero with an ε₂ under 2, or under 5 if that zero is sharp. The strongest peak of energy loss can lie far higher. Over 8 eV ε₁ often grazes zero, so the plasmon can be many eV wide, and another zero could have counted. Its energy hasn't been tested against measurement."], "structure": {"cell": {"a": 4.688}, "sites": [["Y", "3c", 0, 0.5, 0.5], ["Ga", "1a", 0, 0, 0], ["O", "1b", 0.5, 0.5, 0.5]], "relaxed_in": "r²SCAN", "starting_structure": "a calculated one from the Alexandria database"}, "values": {"unscreened_plasma_energy_of_free_electrons_eV": 4.01, "lowest_plasmon_eV": 9.18, "interband_onset_eV": null, "reflectance_percent": {"450 nm": 56, "550 nm": 57, "633 nm": 70, "650 nm": 69}, "permittivity_at_633_nm": {"ε1": -14, "ε2": 31}, "interband_ε2": {"0.5 eV": 2.0, "0.75 eV": 13, "1 eV": 17, "1.25 eV": 11, "1.5 eV": 17, "2 eV": 25, "3 eV": 8.6, "5 eV": 7.4}, "plasmonic_quality_−ε1/ε2_at_633_nm": 0.47, "colour_CIELAB": {"L*": 82, "a*": 6, "b*": 4, "C*": 7}, "sunlight_absorbed_by_an_opaque_piece_percent": 45, "daylight_through_a_10_nm_film_percent": 24, "absorption_of_a_small_sphere_in_water_um2_per_um3": {"400 to 700 nm": 19, "700 to 1350 nm": 4.0}, "mean_interband_ε2_from_800_to_2500_nm": 12}, "ground_state": {"method": "r²SCAN", "program": "dft", "energy_above_hull_meV_per_atom": 89, "magnetic_order": "none"}, "notes_on_the_results": {"notes": ["The mean ε₁ first rises through zero at 0.74 eV, but with an ε₂ of 16 that is too damped to count as a plasmon. The lowest zero that is sharp, or has little loss, is the plasmon at 9.18 eV.", "Up to 8 eV, the mean ε₂ of the transitions between bands has 5 peaks, of which the lowest in energy and the most prominent are 17 at 1.0 eV, 47 at 1.8 eV, 9.2 at 4.1 eV and 8.6 at 4.9 eV. It is already over 1 at 0.3 eV, the lowest energy that is looked at, so no onset is given. A clear window, in which it stays under 1 just above the plasmon, is looked for only where the plasmon lies under 5 eV.", "Between 0.5 and 5 eV, a small sphere of it in water absorbs with its most prominent peak at 4.45 eV, where its cross-section for each volume is 67 μm² per μm³ and ε is −1.1 + 6.2i. The sphere's plasmon needs ε₁ near −3.5 and a small ε₂.", "The remaining notes are on the crystal's structure and ground state.", "Another structure of this formula, one from Alexandria in space group Cmcm, lies 53 meV per atom below the crystal."]}, "run_times": {"this_property": ["r²SCAN single point with independent-particle optics (5 atoms, 9×9×9 k-mesh, 46 empty bands, k·p interpolation between the k-points): 2.1 min on 4 vCPUs (AMD EPYC)."]}}